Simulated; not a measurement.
{"material": "perovskite BaZrO₃ with 1 Zn for Zr and 2 Ta for Zr in 8 formula units, in the lowest arrangement found, stress-free", "wanted": "its permittivity, soft modes and gap, as a capacitor's dielectric", "series": ["perovskite BaMO₃ with 1 Zn for M and 2 Ta for M in 8 formula units, in the lowest arrangement found, stress-free: M changes", "perovskite BaZrO₃ with 1 M for Zr and 2 Ta for Zr in 8 formula units, in the lowest arrangement found, stress-free: M changes", "perovskite BaZrO₃ with 1 Zn for Zr in 8 formula units, made neutral, in the lowest arrangement found, stress-free: what makes it neutral changes", "perovskite BaZrO₃ with 1 Zn for Zr and 2 M for Zr in 8 formula units, in the lowest arrangement found, stress-free: M changes", "perovskite AZrO₃ with 1 Zn for Zr and 2 Ta for Zr in 8 formula units, in the lowest arrangement found, stress-free: A changes"], "method": "Plane-wave PAW DFT in VASP 6.6.1 (a patched build, r10), at 0 K and without spin, in a neutral periodic cell, Ba₈Zr₅ZnTa₂O₂₄. It has a cutoff of 600 eV, mostly the GW potentials, a correction for Pulay stress, and 8 k-points, moved a quarter of a step off Γ. The learned potential PET-MAD relaxed all 6 distinct arrangements of the added and missing atoms. It then searched for distortions from 190 shaken starts, and PBEsol relaxed its lowest 2 minima and went on from the lowest. The arrangements had two searches, of which the second and longer favoured symmetric ones, and replaced the first only if PBEsol put it 3 meV per formula unit lower. As the cell repeats, its added Zn and Ta atoms form endless sheets of sites under 4 Å apart. Each functional relaxed the atoms and the lattice itself, and went on downhill wherever a vibration at Γ was unstable, alone or with a strain, whose stiffness was taken from the learned potential. So only distortions with this cell's period were tried. Force constants are by central differences: along all 117 directions in PBEsol, and along the soft and polar ones (20 in r²SCAN+rVV10 and 20 in the LDA) in the others, with PBEsol's between the rest. Optical permittivities and Born charges are by perturbation theory, which VASP doesn't have for meta-GGAs. So each permittivity that is labelled r²SCAN+rVV10 has that functional's structure and forces, but PBEsol's optical part and Born charges on that structure. For fields of 1 MV/cm, the atoms are relaxed at fixed strain under the field's forces on their zero-field Born charges, with the symmetry that the field leaves. Gaps are on a finer mesh through Γ. A hybrid's is for the r²SCAN+rVV10 structure, as PBEsol's gap there plus the hybrid's change from it on a coarse mesh. The dielectric-dependent hybrid is PBE0 with its share of exact exchange set to 1 over PBEsol's mean optical permittivity there. In r²SCAN+rVV10 the force on an atom of Zn has a numerical ripple as it crosses the real-space grid. That was measured by sliding the whole crystal rigidly, at one k-point, and taken off the force constants, though some of it remains in the structure and in the values in a field. ", "definitions": "Permittivities are relative and at fixed strain, for one domain with classical ions at 0 K, and have no part from moving walls, hopping defects or carriers. a, b and c are the conventional axes of the ideal perovskite structure, as this cell deforms them. Where it shears them, values along a, b and c are along the three perpendicular directions that lie nearest to them. A mean is a third of the trace. A numerical range is for every force constant being 0.1 eV/Å² stiffer or softer, and a permittivity is given as over a value where a direction that carries a dipole is too flat to resolve. The permittivity between two fields is the change in electric displacement over the change in field, each applied to the relaxed cell. An axis's soft mode is the lowest transverse vibration that gives at least a tenth of the ions' permittivity along it, or else the one that gives most. Where several give about a tenth, a slight change in the forces can change which that is. A negative frequency is an imaginary one. A polar distortion is one that allows a polarisation which the ions on their ideal sites wouldn't, and may be only a dopant's off-centring. Shifts are from the nearest ideal sites, less the anions' mean shift. Their polarisation has no part from the electrons, and includes that of the atoms that move around a dopant or vacancy, which isn't ferroelectricity. Space groups hold within 0.012 Å, and coordinations are Hoppe's effective ones. A cell's framework is the bonds of the cations on Zr's sites, up to 1.3 times each one's mean length. The cell counts as its phase while it keeps most of the ideal framework's bonds, gains few others, and keeps roughly its shape, so it may be tilted, distorted, or rebuilt around a dopant.", "known_errors": ["Against measurements, where the first method is judged by marks that were set beforehand. In these checks alone, a cell with any polar distortion counts as having a 1/ε of 0, since none of the measured crystals is ferroelectric.", "1/ε of zirconates, hafnates, scandates and like perovskites at room temperature, in r²SCAN+rVV10, PBEsol and the LDA: 22 values are off by a mean 10%, 13% and 11%, or with signs −2.5%, −8% and −2.3% (mark 20%). That passes.", "1/ε between undoped oxides or their axes, in r²SCAN+rVV10, PBEsol and the LDA: 20 changes are off by 23%, 24% and 26% of their mean size (mark 50%); the sign is right in 20, 20 and 20 of 20 (mark 80%). That passes. Scored again afterwards, with each polar cell's own permittivity: 20 changes are off by 24%, 26% and 26% of their mean size; the sign is right in 20, 19 and 20 of 20.", "1/ε with doping or alloying, in rutile, perovskites and MgO, where Al in rutile has only a sign, in r²SCAN+rVV10, PBEsol and the LDA: 7 changes are off by 132%, 122% and 136% of their mean size (mark 50%); the sign is right in 8, 5 and 7 of 10 (mark 80%). That misses. Scored again afterwards, with each polar cell's own permittivity: 7 changes are off by 62%, 72% and 63% of their mean size; the sign is right in 8, 6 and 7 of 10.", "The permittivity in a field has no check against measurements for such oxides.", "Undoped oxides' soft modes at room temperature, in r²SCAN+rVV10, PBEsol and the LDA: 11 values are off by a mean 17%, 27% and 15%, or with signs −14%, −27% and −9% (mark 15%). That misses.", "Undoped oxides' lattice constants at room temperature, in r²SCAN+rVV10, PBEsol and the LDA: 12 values are off by a mean 0.2%, 0.3% and 1.2%, or with signs −0.2%, −0.3% and −1.2% (mark 0.5%). That passes.", "Undoped oxides' optical permittivity, which for the first method is PBEsol's on its structure, in r²SCAN+rVV10, PBEsol and the LDA: 7 values are off by a mean 15%, 16% and 15%, or with signs 15%, 16% and 15% (mark 10%). That misses.", "Undoped oxides' gaps, mostly optical ones, in HSE06, the dielectric-dependent hybrid, r²SCAN+rVV10, PBEsol and the LDA: 18 values are off by a mean 8%, 6%, 29%, 42% and 40%, or with signs −2.6%, 3.0%, −29%, −42% and −40% (mark 10%); 11 changes are off by 38%, 20%, 38%, 48% and 43% of their mean size (mark 50%); the sign is right in 10, 11, 10, 9 and 10 of 11 (mark 80%). That passes.", "A ferroelectric cell's permittivity is that of one frozen domain. So a dopant or strain that makes it more polar can lower it here, and yet raise it at room temperature, by bringing the Curie point nearer. No such permittivity has a check against measurements.", "A finer k-mesh moved a soft mode's force constant by up to 0.1 eV/Å² in rutile, anatase and SrTiO₃, which is about 3% of a permittivity of 100, and 30% of one of 1,000. Equivalent axes can differ by as much. Four cases were repeated whole on finer meshes, which moved their gaps by under 1%.", "In the first 63 repeats in Quantum ESPRESSO, with other potentials, PBEsol's 1/ε differed by a median 3%. Soft crystals differed more: KTaO₃'s permittivity was about 330 here and 2,500 there, and BaO's 109 and 75.", "A doped cell is one arrangement, and not an average over them. So the arrangement, and the cell's shape, can decide the sign of a change, and of a trend with the share.", "The learned potential slightly favours polar forms. Of the first 135 cells that were searched again from another seed, two ended lower, by 1 and 4 meV per formula unit. "], "doubts": ["Some of these results are doubtful; see the notes after them."], "static_permittivity_along_a_b_c": {"r²SCAN+rVV10": [49.0, 55.6, 55.6], "PBEsol": [55.5, 67.6, 67.6], "LDA": [47.5, 57.7, 57.7]}, "mean_static_permittivity": {"r²SCAN+rVV10": 53.4, "PBEsol": 63.6, "LDA": 54.3}, "optical_permittivity_along_a_b_c": {"PBEsol on the r²SCAN+rVV10 structure": [4.97, 4.97, 4.97], "PBEsol": [4.99, 4.97, 4.97], "LDA": [5.0, 4.96, 4.96]}, "along c (the most polarisable axis in PBEsol)": {"static_permittivity's_numerical_range": {"r²SCAN+rVV10": [53.2, 58.3], "PBEsol": [63.6, 72.3], "LDA": [54.7, 61.1]}, "permittivity_between_fields_of_±1_MV_per_cm": {"r²SCAN+rVV10": 54.3, "PBEsol": 64.1, "LDA": 56.2}, "polarisation_gained_in_each_field_uC_per_cm2": {"r²SCAN+rVV10": [4.72, 4.72], "PBEsol": [5.58, 5.58], "LDA": [4.89, 4.89]}, "energy_stored_in_each_field_J_per_cm3": {"r²SCAN+rVV10": [2.31, 2.31], "PBEsol": [2.73, 2.73], "LDA": [2.4, 2.4]}}, "soft_mode_along_a_b_c_per_cm": {"r²SCAN+rVV10": [114, 78, 78], "PBEsol": [108, 70, 70], "LDA": [116, 74, 74]}, "its_share_of_the_ions'_permittivity": {"r²SCAN+rVV10": [0.25, 0.16, 0.16], "PBEsol": [0.31, 0.22, 0.22], "LDA": [0.22, 0.2, 0.2]}, "the_cell's_lowest_and_highest_optical_vibration_per_cm": {"PBEsol": [37, 811]}, "gap_eV": {"r²SCAN+rVV10": 2.83, "PBEsol": 2.34, "LDA": 2.23, "HSE06": 3.98, "dielectric-dependent hybrid": 4.27}, "dielectric-dependent_hybrid's_share_of_exact_exchange": 0.201, "space_group": {"r²SCAN+rVV10": "P4/mmm", "PBEsol": "P4/m", "LDA": "P4/m"}, "a_b_c_A": {"r²SCAN+rVV10": [4.136, 4.167, 4.167], "PBEsol": [4.132, 4.149, 4.149], "LDA": [4.104, 4.112, 4.112]}, "angles_deg": {"r²SCAN+rVV10": [90.0, 90.0, 90.0], "PBEsol": [90.0, 90.0, 90.0], "LDA": [90.0, 90.0, 90.0]}, "volume_per_formula_unit_A3": {"r²SCAN+rVV10": 71.81, "PBEsol": 71.11, "LDA": 69.39}, "mean_polar_shift_of_Zr_along_a_b_c_A": {"r²SCAN+rVV10": [0.0, 0.0, 0.0], "PBEsol": [0.0, 0.0, 0.0], "LDA": [0.0, 0.0, 0.0]}, "mean_angle_at_the_anions_that_join_octahedra_deg": {"r²SCAN+rVV10": 180.0, "PBEsol": 175.5, "LDA": 174.4}, "saddles_that_it_left": {"PBEsol": ["P4/mmm, with a vibration of 60i per cm, for a gain of 2.23 meV per formula unit"]}, "what_explains_them_in_r²SCAN+rVV10": {"by_element": {"Ba": {"mean_bond_A": 2.934, "shortest_bond_A": 2.854, "coordination": 11.8, "largest_shift_A": 0.1, "mean_PBEsol_born_charge_along_a_b_c_e": [2.76, 2.78, 2.78]}, "Zn": {"mean_bond_A": 2.144, "shortest_bond_A": 2.059, "coordination": 5.8, "largest_shift_A": 0.0, "mean_PBEsol_born_charge_along_a_b_c_e": [2.78, 2.88, 2.88]}, "Ta": {"mean_bond_A": 1.995, "shortest_bond_A": 1.958, "coordination": 6.0, "largest_shift_A": 0.0, "mean_PBEsol_born_charge_along_a_b_c_e": [7.18, 6.76, 6.76]}, "Zr": {"mean_bond_A": 2.092, "shortest_bond_A": 2.044, "coordination": 6.0, "largest_shift_A": 0.0, "mean_PBEsol_born_charge_along_a_b_c_e": [6.14, 6.2, 6.2]}, "O": {"largest_shift_A": 0.13, "mean_PBEsol_born_charge_along_a_b_c_e": [-2.91, -2.9, -2.9]}}, "framework's_bonds": {"ideal": 48, "lost": 0, "new": 0}, "valence_edge": {"over_the_mean_potential_at_the_oxygen_cores_eV": 122.49, "elements'_shares": {"O": 0.75, "Zn": 0.21}}, "conduction_edge": {"over_the_mean_potential_at_the_oxygen_cores_eV": 125.32, "elements'_shares": {"Zr": 0.52, "Ta": 0.39, "O": 0.06}}}, "changes": {"from": "perovskite BaZrO₃, stress-free", "1000 over the mean static permittivity": {"r²SCAN+rVV10": -1.9, "PBEsol": -2.3, "LDA": -2.1, "methods_agree_on_the_sign": "yes"}, "the permittivity between fields of ±1 MV/cm along the most polarisable axis": {"r²SCAN+rVV10": 5.9, "PBEsol": 7.9, "LDA": 6.4, "methods_agree_on_the_sign": "yes"}, "the gap, in eV": {"r²SCAN+rVV10": -0.91, "PBEsol": -0.91, "LDA": -1.05, "HSE06": -0.77, "dielectric-dependent hybrid": -0.8, "methods_agree_on_the_sign": "yes"}}, "r²SCAN+rVV10_structure": {"cell_A": [[8.271, 0.0, 0.0], [0.0, 8.334, 0.0], [0.0, 0.0, 8.334]], "fractional_positions": {"Ba": "0.0051 0.0078 0.0078; 0.0051 0.0078 0.4922; 0.0051 0.4922 0.0078; 0.0051 0.4922 0.4922; 0.4949 0.0078 0.0078; 0.4949 0.0078 0.4922; 0.4949 0.4922 0.0078; 0.4949 0.4922 0.4922", "Zn": "0.2500 0.2500 0.2500", "Ta": "0.2500 0.2500 0.7500; 0.2500 0.7500 0.2500", "Zr": "0.2500 0.7500 0.7500; 0.7500 0.2500 0.2500; 0.7500 0.2500 0.7500; 0.7500 0.7500 0.2500; 0.7500 0.7500 0.7500", "O": "0.2500 0.2500 0.9849; 0.0011 0.2500 0.2500; 0.2500 0.9849 0.2500; 0.2500 0.2500 0.5151; 0.0075 0.2500 0.7500; 0.2500 0.0064 0.7500; 0.2500 0.7500 0.0064; 0.0075 0.7500 0.2500; 0.2500 0.5151 0.2500; 0.2500 0.7500 0.4936; 0.0029 0.7500 0.7500; 0.2500 0.4936 0.7500; 0.7500 0.2500 0.9986; 0.4989 0.2500 0.2500; 0.7500 0.9986 0.2500; 0.7500 0.2500 0.5014; 0.4925 0.2500 0.7500; 0.7500 0.0013 0.7500; 0.7500 0.7500 0.0013; 0.4925 0.7500 0.2500; 0.7500 0.5014 0.2500; 0.7500 0.7500 0.4987; 0.4971 0.7500 0.7500; 0.7500 0.4987 0.7500"}}, "notes_on_the_results": {"doubts": ["In r²SCAN+rVV10 a vibration is so flat that the space group, and the directions of any tilts or polarisation, aren't settled."]}, "run_times": ["a search with the learned potential PET-MAD (40 atoms): 148 s on 16 vCPUs (Intel Xeon).", "a search with the learned potential PET-MAD (40 atoms): 358 s on 32 vCPUs (AMD EPYC).", "PBEsol relaxation in VASP, 4 runs (40 atoms): 372 to 1,013 s each on 32 vCPUs (AMD EPYC).", "PBEsol forces on displaced atoms in VASP, 5 runs (40 atoms): 1,258 to 2,456 s each on 32 vCPUs (AMD EPYC, Intel Xeon).", "r²SCAN+rVV10 relaxation in VASP, 3 runs (40 atoms): 2,109 to 2,964 s each on 32 vCPUs (AMD EPYC, Intel Xeon).", "PBEsol permittivity and Born charges by perturbation theory in VASP, 2 runs (40 atoms): 2,197 to 2,365 s each on 32 vCPUs (AMD EPYC, Intel Xeon).", "r²SCAN+rVV10 forces on displaced atoms in VASP, 2 runs (40 atoms): 1,048 to 1,908 s each on 32 vCPUs (AMD EPYC).", "r²SCAN+rVV10 forces on a crystal that slides across the grid in VASP (40 atoms): 854 s on 16 vCPUs (AMD EPYC).", "r²SCAN+rVV10 relaxation under constant forces in VASP (40 atoms): 1,741 s on 32 vCPUs (AMD EPYC).", "r²SCAN+rVV10 levels on a fine mesh in VASP (40 atoms): 1,781 s on 32 vCPUs (AMD EPYC).", "PBEsol relaxation under constant forces in VASP (40 atoms): 524 s on 32 vCPUs (AMD EPYC).", "PBEsol levels on a fine mesh in VASP, 2 runs (40 atoms): 892 to 910 s each on 32 vCPUs (AMD EPYC).", "LDA relaxation in VASP (40 atoms): 471 s on 32 vCPUs (Intel Xeon).", "LDA forces on displaced atoms in VASP (40 atoms): 834 s on 32 vCPUs (Intel Xeon).", "LDA permittivity and Born charges by perturbation theory in VASP (40 atoms): 2,111 s on 32 vCPUs (AMD EPYC).", "LDA relaxation under constant forces in VASP (40 atoms): 576 s on 32 vCPUs (AMD EPYC).", "LDA levels on a fine mesh in VASP (40 atoms): 538 s on 32 vCPUs (Intel Xeon).", "HSE06 single point in VASP (40 atoms): 2,476 s on 32 vCPUs (AMD EPYC).", "dielectric-dependent hybrid single point in VASP (40 atoms): 1,364 s on 32 vCPUs (AMD EPYC)."]}